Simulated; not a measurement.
{"property": "binding of a point defect to a dislocation", "host": "SiC", "host_structure": "zinc-blende", "dislocation": "Lomer edge dislocation", "burgers_vector": "1/2⟨110⟩, 3.08 Å long", "line": "⟨110⟩", "glide_plane": "{001}", "core": "Si core", "form": "5/7 ring (rings as seen along the line)", "defect": "Cu in place of Si", "series": ["Substitutes for Si, and its vacancy, at the Lomer edge dislocation (Si core) in 3C-SiC, by defect", "Cu in place of Si at the dislocations of 3C-SiC, by dislocation"], "definition": "The defect's energy in the perfect crystal less that at its best place found at the core, each over the same cell without it, so that a positive value means attraction. The defect is defined by the atoms added and removed, and may take any shape. The main value has the Fermi level at the middle of each method's own gap, and on each side the charge that HSE06 makes stable there, among those found. The cores' own bands keep their filling.", "cell": "A periodic cell of 560 atoms, 12.3 Å long along the line, has two straight dislocations of opposite sign. Each lies 15 Å from the nearest other, and the cell was strained to cancel its mean stress, except along the line. The two cores are chemically unlike. One dislocation takes the defect.", "method": "Plane-wave PAW DFT in our DFT code, at 0 K, with no vibrations or spin–orbit coupling. Every run has a cutoff of 330 eV (the middle of its fade, and below the program's default for many elements) and Gaussian smearing of 0.01 eV. r²SCAN relaxed the structures, at its own lattice. The values in HSE06 and a dielectric-dependent r²SCAN hybrid (15.3% exact exchange, which is 1/ε∞ in r²SCAN) are single points on those. Each supercell's energy follows our DFT code's search for lower electronic states, magnetic ones included. The reference is a perfect supercell of 576 atoms with the same length along the line. Forces are under 0.02 eV/Å, at the k-point (¼, ¼, ¼). Charged cells have Kumagai and Oba's correction, with r²SCAN's static permittivity (a mean of 9.8), and the two cells are aligned by the potential at the atoms farthest from the cores. A charge counts only where our own test finds its carriers bound to the defect, and not spread through the cell or along a core. A carrier that only a hybrid's own relaxation would trap is missed.", "search": "At the core the learned potential PET-MAD made 53 relaxations, from unlike sites and from random leaps. At each charge of the main search another learned potential relaxed 30 starts. DFT relaxed 21 structures: the lowest of those and some sites picked for their strain or bonding, and at other charges its own lowest and some with a bond opened. The perfect crystal was searched likewise, with 9 in DFT.", "known_errors": "This kind of calculation missed its small check against measurements. In Si, r²SCAN binds neutral O 44% and neutral B 90% more strongly than measured, and neutral Au 53% more weakly, though measurements average over sites. A weaker check of sites, mostly against images of nitride alloys, passed with 9 of 10: in eight cases in GaN, AlN and diamond (four from one experiment) r²SCAN puts the solute on the observed side of the core, as its size alone would, and in GaN it picks the dislocation that gathers more Al, but not the one that gathers more Mg. Binding energies in other hosts, and the charge levels, are unchecked. In 15 repeats, a cell with 1.8 times the atoms changed r²SCAN's binding by 0.025 eV (3%) on average, and by up to 0.08 eV (20%) for a charged dopant in GaAs. In 5, a longer line changed it by 0.016 eV (1%) on average. In 29 random cases, two searches from different seeds, one twice as wide and neither with exchanges of atoms, gave main values within 0.05 eV in 25. For a vacancy and an interstitial in SiC they differed by 0.6 and 0.7 eV (19 and 66%). In 6 cases the energy at some charge differed by over 0.1 eV, so the other charges and the levels are less sure. On 67 bindings in 14 semiconductors, r²SCAN in VASP differed by 0.024 eV (2%) on average, and at most by 0.18 eV (43%), for Cu in InP. That leaves out five in which VASP ended in another spin state, and those in which it gave no value. In 58 tests of r²SCAN, PBEsol and RPBE on small cells, these settings gave forces within 0.5% of those at 600 eV with the default cores.", "doubts": ["Some of these results are doubtful; see the notes after them."], "charge": {"at_the_core": -1, "in_the_perfect_crystal": 0}, "binding_energy_eV": {"r²SCAN": 1.15, "HSE06": 1.24, "dielectric-dependent r²SCAN hybrid": 1.24}, "agreement": "All find attraction. They span 0.09 eV, or 7% of their mean size.", "by_charge": {"+3": {"r²SCAN at the core": "leaves holes in a band", "r²SCAN in the perfect crystal": "leaves holes in a band"}, "+2": {"r²SCAN at the core": "not calculated", "r²SCAN in the perfect crystal": "4 C at 1.98–2.00 Å, 1.0 μB, and metastable, as freeing carriers to a band gains 0.16 eV"}, "+1": {"r²SCAN at the core": "3 C at 1.88–1.92 Å, 0.0 μB", "r²SCAN in the perfect crystal": "4 C at 1.99–2.01 Å, 2.0 μB", "binding_eV": {"r²SCAN": 1.5, "HSE06": 1.78}}, "0": {"r²SCAN at the core": "4 C at 2.07–2.20 Å, 1.0 μB", "r²SCAN in the perfect crystal": "4 C at 2.00–2.01 Å, 3.0 μB", "binding_eV": {"r²SCAN": 1.07, "HSE06": 1.11}}, "−1": {"r²SCAN at the core": "4 C at 2.08–2.23 Å, 2.0 μB", "r²SCAN in the perfect crystal": "4 C at 2.01 Å, 2.0 μB", "binding_eV": {"r²SCAN": 1.38, "HSE06": 1.51}}, "−2": {"r²SCAN at the core": "4 C at 2.06–2.34 Å, 1.0 μB", "r²SCAN in the perfect crystal": "4 C at 2.02 Å, 1.0 μB", "binding_eV": {"r²SCAN": 1.38, "HSE06": 1.48}}, "−3": {"r²SCAN at the core": "not calculated", "r²SCAN in the perfect crystal": "4 C at 2.03 Å, 0.0 μB, and metastable, as freeing carriers to a band gains 0.52 eV"}}, "charge_levels": {"about": "Transitions between the charges that count, in eV above the perfect crystal's valence edge, so with no shallow, hydrogen-like ones. HSE06 has only the charges that r²SCAN makes stable in or near its gap, at the core or in the crystal. The core's are given only within the window in which the clean core stays neutral, as judged by the clean array's bands and by opening a bond to trap two carriers.", "r²SCAN": {"crystal's_gap": 1.72, "in_the_perfect_crystal": {"+1/0": 0.08, "0/−1": 1.1, "−1/−2": 1.68}, "window": [0.34, 1.66], "at_the_core": {"+1/0": 0.51, "0/−1": 0.79}, "binding_eV_with_the_Fermi_level_at_the_window's_ends": [1.24, 1.38]}, "HSE06": {"crystal's_gap": 2.23, "in_the_perfect_crystal": {"+1/0": 0.16, "0/−1": 1.39, "−1/−2": 1.93}, "window": [0.34, 2.18], "at_the_core": {"+1/0": 0.83, "0/−1": 0.98, "−1/−2": 1.96}, "binding_eV_with_the_Fermi_level_at_the_window's_ends": [1.6, 1.48]}}, "by_place": {"about": "r²SCAN's binding at each unlike place that it relaxed, with the charge −1 there and in the perfect crystal. ", "columns": ["x from the core's middle (Å)", "y", "the clean site's volume (% over the crystal's)", "nearest atoms", "binding (eV)"], "rows": [[-1.8, 0.3, 14.5, "4 C at 2.08–2.23 Å", 1.38], [0.0, 2.4, 12.6, "4 C at 2.11–2.15 Å", 0.87], [-1.1, -2.2, 13.5, "3 C + 1 Si at 1.93–2.27 Å, with 0 μB, for 2 in the crystal", 0.86], [-7.7, 4.9, 0.0, "4 C at 2.00–2.02 Å", 0.22, "between the dislocations"], [0.0, -4.5, -11.1, "4 C at 1.91–1.97 Å", -0.16]]}, "structures_in_r²SCAN": {"about": "Of the main states. Atoms are given in Å from the guest, with z along the line, and at the core y normal to {001}. The crystal's nearest neighbours are 1.89 Å apart. A Löwdin charge depends on its basis, and suits only a comparison of the two places.", "clean_core": {"period_ang": 3.08, "in_6.16_ang_of_line": {"rings_of_3_4_5_or_7_atoms": {"5": 4, "7": 4}, "atoms_without_their_four_usual_neighbours": {"Si bonded to 3 C and 1 Si": 4}}, "shortest_and_longest_bonds_ang": {"Si–C": [1.8, 2.18], "Si–Si": [2.3, 2.3]}, "least_and_greatest_bond_angle_deg": [97, 129]}, "at_the_core": {"ang_from_the_core's_middle": 1.8, "side": "level with its middle", "clean_site's_Voronoi_volume_percent_over_the_crystal's": 14.5, "clean_site's_neighbours": {"C": 4}, "electron's_potential_energy_at_the_clean_site_over_the_far_atoms'_eV": -0.41, "nearest_atoms": "4 C at 2.08–2.23 Å", "ang_off_its_site": 0.19, "host_atoms_that_moved_over_0.3_bonds": 0, "Lowdin_charge_e": 1.03, "moment_added_to_the_cell_muB": 2.0, "guest's_Hirshfeld_moment_muB": 0.57, "charge_correction_eV": 0.09, "atoms": ["Cu 0.00 0.00 0.00", "C -0.62 -1.16 1.61", "C -0.62 -1.16 -1.61", "C -1.75 1.17 0.00", "C 2.01 0.98 0.00", "Si 0.59 -2.49 -1.52", "Si 0.59 -2.49 1.52", "Si -0.22 -0.05 -3.06", "Si -0.22 -0.05 3.06", "Si -1.51 2.25 -1.53", "Si -1.51 2.25 1.53", "Si 1.83 2.08 -1.51", "Si 1.83 2.08 1.51", "Si -3.38 0.11 0.00"]}, "in_the_perfect_crystal": {"nearest_atoms": "4 C at 2.00–2.01 Å", "ang_off_its_site": 0.0, "host_atoms_that_moved_over_0.3_bonds": 0, "Lowdin_charge_e": 1.11, "moment_added_to_the_cell_muB": 3.0, "guest's_Hirshfeld_moment_muB": 0.74, "relaxation_volume_from_the_cell's_pressure_ang3": 3.1, "atoms": ["Cu 0.00 0.00 0.00", "C 0.95 -0.67 1.64", "C 0.95 -0.67 -1.64", "C -1.89 -0.67 0.00", "C 0.00 2.01 0.00", "Si -0.01 0.00 3.09", "Si -0.01 0.00 -3.09", "Si 2.68 0.00 1.54", "Si 1.79 2.52 0.00", "Si 0.89 -2.53 1.54", "Si -1.78 -2.53 0.00", "Si 2.68 0.00 -1.54", "Si 0.89 -2.53 -1.54", "Si -0.90 2.52 1.55", "Si -2.67 0.00 1.55", "Si -0.90 2.52 -1.55", "Si -2.67 0.00 -1.55"]}}, "notes_on_the_results": {"doubts": ["So whatever happens over about 5 Å from a core may owe more to the cell than to a lone dislocation."]}, "run_times": ["r²SCAN relaxation of the host alone in the dipole's cell, with a search for lower electronic states, in our DFT code (560 atoms): 261 s on 16 vCPUs (AMD EPYC).", "a search of a defect's sites and shapes, with the learned potential PET-MAD, 2 runs (560 to 576 atoms): 206 to 237 s each on 16 vCPUs (AMD EPYC, Intel Xeon).", "r²SCAN relaxation of the defect in the dipole's cell, with a search for lower electronic states, in our DFT code, 21 runs (560 atoms): 29 to 156 s each on one H100.", "relaxations with a learned potential, and not DFT, 12 runs (560 to 576 atoms): 4 to 13 s each on one shared H100.", "HSE06 single point of the defect in the dipole's cell, with a search for lower electronic states, in our DFT code, 4 runs (560 atoms): 43 to 153 s each on one H100.", "HSE06 single point of the host alone in the dipole's cell, with a search for lower electronic states, in our DFT code (560 atoms): 32 s on one H100.", "r²SCAN relaxation of carriers that the clean core traps, in the dipole's cell, with a search for lower electronic states, in our DFT code, 2 runs (560 atoms): 277 to 365 s each on 16 vCPUs (AMD EPYC).", "dielectric-dependent r²SCAN hybrid single point of the defect in the dipole's cell, with a search for lower electronic states, in our DFT code (560 atoms): 263 s on one H100.", "dielectric-dependent r²SCAN hybrid single point of the host alone in the dipole's cell, with a search for lower electronic states, in our DFT code (560 atoms): 39 s on one H200.", "r²SCAN relaxation of the host alone in the perfect supercell, with a search for lower electronic states, in our DFT code (576 atoms): 245 s on 16 vCPUs (AMD EPYC).", "r²SCAN relaxation of the defect in the perfect supercell, with a search for lower electronic states, in our DFT code, 9 runs (576 atoms): 33 to 216 s each on one H100.", "HSE06 single point of the defect in the perfect supercell, with a search for lower electronic states, in our DFT code, 5 runs (576 atoms): 35 to 96 s each on one H100.", "HSE06 single point of the host alone in the perfect supercell, with a search for lower electronic states, in our DFT code (576 atoms): 29 s on one H200.", "dielectric-dependent r²SCAN hybrid single point of the defect in the perfect supercell, with a search for lower electronic states, in our DFT code (576 atoms): 46 s on one H100.", "dielectric-dependent r²SCAN hybrid single point of the host alone in the perfect supercell, with a search for lower electronic states, in our DFT code (576 atoms): 36 s on one H200."]}